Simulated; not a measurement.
{"formula": "La2Au4Al3", "space_group": "Cmce", "property": "orbital make-up of the electronic states", "method": {"name": "r²SCAN, with Löwdin's projections of the states", "program": "our DFT code", "known_error": "In our tests on 61 crystals, our DFT code and VASP agreed within 0.05 eV on a centre and 1 point on a share nine times in ten, but another choice of orbitals often changes a share by 10 to 60% of itself, and typically moves a centre by 0.1 eV, or by 0.3 for an early metal's d and 0.7 for a metal's p."}, "notes": ["Our DFT code projects the states on free atoms' orbitals, made orthogonal by Löwdin's method, and our own script averages over energy, so counts and shares are approximate.", "A shell's centre is the mean energy of the middle 80% of its filled states, over all its element's atoms, and its marks are the means around their 10% and 90% points. Its count includes its share of the bonds, so a formally empty shell has one too.", "Energies are from the Fermi level, and states are counted down to −12 eV, or −17 for La 5d and Al 3p. A shell may have gaps between its marks, so its centre is a mean and needn't be a level. Weight in a distant band can pull a mark far out, and the centre too.", "Densities of states are of both spins, and are converged to about 5%, except beside narrow peaks and in dips. Those at the Fermi level are averaged over about 0.1 eV, so beside a steep edge they take in its tail.", "The rest of the states lies in shells that aren't named, such as most elements' outer s, or in no orbital, as between the atoms. Most metals' empty p shells aren't projected on, so their neighbours' counts and shares take in part of that weight.", "The d shell of La is wide enough to take in part of the neighbours' states, so its weight in the filled states and at the Fermi level can be too high.", "The f shell of La is empty in the free atom, so its count is mixed in from other states, and its weight in the filled states and at the Fermi level depends much on the projection.", "These states are calculated without spin–orbit coupling, which would split Au 5d."], "structure": {"cell": {"a": 6.148, "b": 16.015, "c": 7.618}, "sites": [["La", "8f", 0, 0.1097, 0.4087], ["Au", "8e", 0.25, 0.441, 0.25], ["Au", "8f", 0, 0.1814, 0.0198], ["Al", "4a", 0, 0, 0], ["Al", "8e", 0.25, 0.2705, 0.25]], "relaxed_in": "r²SCAN", "starting_structure": "a calculated one from the Alexandria database"}, "values": {"filled_shells": {"La 5d": {"electrons_per_atom": 2.3, "centre_eV": -2.7, "lower_mark_eV": -6.6, "upper_mark_eV": -0.3}, "La 4f": {"electrons_per_atom": 0.2, "centre_eV": -2.34, "lower_mark_eV": -5.7, "upper_mark_eV": -0.2}, "Au 5d": {"electrons_per_atom": 9.5, "centre_eV": -5.31, "lower_mark_eV": -6.4, "upper_mark_eV": -4.2}, "Al 3p": {"electrons_per_atom": 2.3, "centre_eV": -3.26, "lower_mark_eV": -6.8, "upper_mark_eV": -0.5}}, "states_at_the_fermi_level_per_eV_per_atom": 0.48, "mean_states_per_eV_per_atom_in_ranges_from_the_fermi_level": {"−1.5 to 0 eV": 0.46, "−0.3 to 0 eV": 0.45, "0 to 0.3 eV": 0.47, "0 to 1.5 eV": 0.56}, "shares_at_the_fermi_level_percent": {"La 5d": 39, "Al 3p": 29, "Au 5d": 8, "La 4f": 4, "the rest": 20}, "states_at_the_fermi_level_per_eV_per_atom_of_its_element": {"La 5d": 0.84, "La 4f": 0.085, "Au 5d": 0.091, "Al 3p": 0.41}}, "ground_state": {"method": "r²SCAN", "program": "our DFT code", "energy_above_hull_meV_per_atom": 116, "magnetic_order": "none"}, "notes_on_the_results": {"notes": ["Within 1.5 eV of the Fermi level the density of states, per eV and atom and averaged over about 0.1 eV, is highest (0.66) at +1.00 eV. Within 1.5 eV of the Fermi level it is lowest (0.39) at −0.85 eV."]}, "run_times": {"this_property": ["Our DFT code, r²SCAN single point with density of states (18 atoms, 180 k-points, 1,296-point k-mesh for the density of states): 2.2 min on 16 vCPUs (Intel Xeon)."]}}